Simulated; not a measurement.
{"formula": "Y2CoNiSn4", "space_group": "Pm", "property": "relaxed structure and formation energy", "method": {"name": "r²SCAN", "program": "dft", "known_error": "On magnetic metals in our tests, it missed measured formation enthalpies by 0.08 eV per atom and volumes by 2% on average. Its competing phases and elements may have used any of our builds. Put on one zero, their energies agreed within 0.13 meV per atom in nine of ten, but about one magnetic run in fifty ended in another state."}, "notes": ["A learned potential took the relaxation's first steps, and DFT finished it. No distortion of lower symmetry was looked for, except any that an order of spins or orbitals brings, so the crystal may be unstable against one.", "The values with spin–orbit coupling rest on a further run, with no atom moved and the spins started along c. All the others leave it out.", "The hull is built from a list of measured and predicted phases of these elements, in the same method. Most of those were relaxed by a learned potential and then loosely by DFT, which in a few left the potential's cell as it was.", "In our tests the cohesive energies of 22 transition metals missed by 0.4 eV per atom on average, and a compound carries its elements' errors in proportion.", "The states at the Fermi level are averaged over about 0.1 eV.", "A label such as Y1 counts that element's sites, in the structure's order.", "Our list of phases has no other structure of this formula, so none was compared.", "r²SCAN puts the magnetic metals Cr, Fe and Co too low in energy beside many of their compounds, so one that has been made can seem unstable, most of all where that element is among its competing phases. In our tests, the formation energies of CoSb, Co₂P, Zr₂Co, HfCo₂, FeGe, FeSi and Cr₃Si lay about 0.1 to 0.2 eV per atom above measured ones, but those of Pt's alloys with Cr or Fe (CrPt₃, FePt, FePt₃ and Fe₃Pt) lay about as far below. r²SCAN puts grey tin, the reference for Sn, about 0.1 eV per atom too far below white tin, the metal (against the real difference in Mehl et al., arXiv:2010.07168). So a metal's formation energy can be about 0.1 eV too high for each Sn atom, as our fit to measured intermetallics also finds, with a wide scatter. That changes its energy above the hull only where elemental Sn is a competing phase."], "caution": "Some of these results are doubtful; see the notes after them.", "structure": {"cell": {"a": 4.401, "b": 4.35, "c": 9.321, "beta": 98.92}, "sites": [["Y", "1a", 0, 0, 0], ["Y", "1b", 0.3548, 0.5, 0.4653], ["Co", "1a", 0.8647, 0, 0.5835], ["Ni", "1b", 0.4816, 0.5, 0.8829], ["Sn", "1a", 0.4192, 0, 0.7344], ["Sn", "1a", 0.8297, 0, 0.3165], ["Sn", "1b", 0.5195, 0.5, 0.1478], ["Sn", "1b", 0.9297, 0.5, 0.735]], "relaxed_in": "r²SCAN", "before_relaxation": {"source": "a calculated one from the Open Quantum Materials Database", "space_group": "Amm2", "cell": {"a": 4.453, "b": 4.328, "c": 18.466}, "sites": [["Y", "2a", 0, 0, 0], ["Y", "2b", 0.5, 0, 0.2256], ["Co", "2a", 0, 0, 0.7937], ["Ni", "2b", 0.5, 0, 0.4368], ["Sn", "2a", 0, 0, 0.3651], ["Sn", "2a", 0, 0, 0.6625], ["Sn", "2b", 0.5, 0, 0.5684], ["Sn", "2b", 0.5, 0, 0.8613]]}}, "values": {"formation_energy_eV_per_atom": -0.468, "energy_above_hull_meV_per_atom": 72, "cohesive_energy_eV_per_atom": 4.3, "band_gap_eV": 0.0, "states_at_fermi_level_per_eV_per_atom": 0.28, "unenhanced_sommerfeld_coefficient_mJ_per_K2_per_mol_of_atoms": 0.67, "density_g_per_cm3": 7.26, "volume_Å3_per_atom": 22.04, "magnetic_order": "antiferromagnetic", "kind_of_order_is_decided_in_this_method": true, "net_moment_μB_per_formula_unit": 0.0, "formation_energy_with_spin_orbit_eV_per_atom": -0.468, "band_gap_with_spin_orbit_eV": 0.0, "states_at_fermi_level_with_spin_orbit_per_eV_per_atom": 0.29, "dimensions_of_bonding": 3, "is_polar": true, "nearest_neighbours_Å": {"Ni–Sn": 2.45, "Co–Sn": 2.47, "Y–Sn": 3.15}, "neighbours": {"Y1": "9 Sn at 3.15 to 3.46 Å and 4 Ni (2 at 3.22 and 2 at 3.34 Å)", "Y2": "9 Sn at 3.15 to 3.45 Å and 4 Co (2 at 3.20 and 2 at 3.37 Å)", "Co": "5 Sn (1 at 2.47, 3 at 2.58 and 1 at 2.62 Å) and 4 Y (2 at 3.20 and 2 at 3.37 Å)", "Ni": "5 Sn at 2.45 to 2.60 Å and 4 Y (2 at 3.22 and 2 at 3.34 Å)", "Sn1 and Sn4": "2 Ni at 2.57 to 2.60 Å, 2 Co at 2.58 to 2.62 Å, 4 Sn at 3.06 to 3.13 Å and 4 Y at 3.27 to 3.36 Å [distorted cuboctahedron]", "Sn2": "1 Co at 2.47 Å, 2 Sn at 2.90 Å and 5 Y (1 at 3.15, 2 at 3.32 and 2 at 3.45 Å)", "Sn3": "1 Ni at 2.45 Å, 2 Sn at 2.90 Å and 5 Y (1 at 3.15, 2 at 3.30 and 2 at 3.46 Å)"}, "lowest_mixture_of_other_formulas": [{"formula": "YNiSn2", "space_group": "Pnma", "share_of_atoms": 0.5, "formation_energy_eV_per_atom": -0.6, "structure_is_from": "the Materials Project"}, {"formula": "YSn2", "space_group": "Cmcm", "share_of_atoms": 0.375, "formation_energy_eV_per_atom": -0.639, "structure_is_from": "the Materials Project"}, {"formula": "Co", "share_of_atoms": 0.125}], "energy_above_that_mixture_meV_per_atom": 72}, "notes_on_the_results": {"notes": ["The crystal's relaxation began in space group Amm2 with 8 atoms in the primitive cell, and didn't keep that symmetry.", "The formation energy is relative to hcp Y (ferromagnetic in r²SCAN, unlike the real metal; the moments lower that metal by about 40 meV per Y atom), ferromagnetic fcc Co (lower in r²SCAN than its usual form), ferromagnetic fcc Ni and grey Sn.", "Only some starts reach its moments, and DFT often gives such a metal moments that the real one lacks, so this one's may not be real.", "Its electrons could fill whole bands, but these overlap the next by at least 0.70 eV."]}, "run_times": {"relaxation_and_ground_state": ["The learned potential PET-OMat, first guess at the structure, which DFT may not use (8 atoms): 9 s on 4 vCPUs (AMD EPYC).", "r²SCAN single point, 14 runs (8 atoms): from 14 s (240 k-points, light settings) to 45 s (216 k-points, spin-polarised, light settings) on 4 vCPUs (AMD EPYC), summing to 6.4 min.", "r²SCAN single point, 12 runs (16 atoms): from 14 s (144 k-points, light settings) to 71 s (288 k-points, spin-polarised) on 16 vCPUs (AMD EPYC), summing to 6.5 min.", "r²SCAN relaxation, 9 runs: from 18 s (8 atoms, 280 k-points, 6 steps) to 2.0 min (16 atoms, 120 k-points, spin-polarised, 9 steps) on 16 vCPUs (AMD EPYC), summing to 10 min.", "r²SCAN single point with band energies (16 atoms, 288 k-points, bands at 202 k-points, spin-polarised): 2.3 min on 16 vCPUs (AMD EPYC).", "r²SCAN single point with density of states (16 atoms, 75 k-points, 600-point k-mesh for the density of states, spin-polarised): 51 s on 16 vCPUs (AMD EPYC).", "r²SCAN+SOC single point with density of states (16 atoms, 75 k-points, 600-point k-mesh for the density of states): 3.6 min on 16 vCPUs (AMD EPYC).", "Together these used 6.7 vCPU-hours."]}}